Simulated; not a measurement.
{"formula": "Ba2ZnAsN", "space_group": "P2_1/m", "property": "surface energy and band edges", "of": {"face": "(1 0 0)", "termination": "BaN, with Ba at 0.19 Å beneath it as cut"}, "method": {"name": "r²SCAN+rVV10 on a slab, with HSE06 for the band edges that are marked so", "program": "dft", "known_error": "In our tests on ten faces, ionisation energies were on average 0.4 eV off in HSE06 and 0.8 in r²SCAN, and up to 1.1 and 1.7 too low (MgO), and seven faces' affinities 0.3 and 0.4 eV off on average, and up to 0.9 and 1.2; the surface energy is untested."}, "notes": ["The cut breaks 5.3 Ba–As (3.57 Å) and 5.3 Ba–N (2.62 Å) bonds per nm², for the two new faces together.", "The slab is bare and stoichiometric. A learned potential (PET-OMat) chose its cut and starting positions, from which r²SCAN+rVV10 relaxed it, with its middle held. A reconstruction may have been missed."], "caution": "The crystal's structure or ground state is in some doubt; see the notes after the results.", "values": {"surface_energy_J_per_m2": 0.58, "ionisation_energy_eV": 2.06, "electron_affinity_eV": 1.19, "ionisation_energy_hse06_eV": 2.24, "electron_affinity_hse06_eV": 0.92, "gap_at_face_eV": 0.87, "tensile_surface_stress_averaged_over_directions_N_per_m": 1.3, "outer_atoms_move_out_from_slab_middle_A": {"Ba": -0.03, "N": -0.08}}, "structure": {"cell": {"a": 7.117, "b": 4.17, "c": 9.127, "beta": 108.38}, "sites": [["Ba", "2e", 0.1846, 0.25, 0.379], ["Ba", "2e", 0.2083, 0.25, 0.9636], ["Zn", "2e", 0.5405, 0.25, 0.7502], ["As", "2e", 0.6603, 0.25, 0.3015], ["N", "2e", 0.8237, 0.25, 0.8279]], "relaxed_in": "r²SCAN+rVV10", "starting_structure": "a calculated one from the Alexandria database", "slab": {"atoms": 30, "thickness_A": 20.3, "surface_cell": {"a": 4.17, "b": 9.13, "gamma": 90.0}}}, "ground_state": {"method": "r²SCAN+rVV10", "program": "dft", "energy_above_hull_meV_per_atom": 0, "magnetic_order": "none"}, "notes_on_the_results": {"notes": ["The remaining notes are on the crystal's structure and ground state.", "At its size, the gap in r²SCAN+rVV10 is typically 20 to 40% too narrow, by our tests, and can be under half the real one."]}, "run_times": {"this_property": ["The learned potential PET-OMat, first guess at the structure, which DFT may not use (10 atoms): 8 s on 4 vCPUs (AMD EPYC).", "The learned potential PET-OMat, screening and relaxations of candidate slabs, 3 runs (at most 128 atoms): from 36 s (1 face) to 3.1 min (14 faces) on 16 vCPUs (AMD EPYC), summing to 4.4 min.", "r²SCAN+rVV10 relaxation in a fixed cell, 6 runs (cell with vacuum): from 10 s (20 atoms, 18 k-points, 6 steps) to 58 s (30 atoms, 18 k-points, 5 steps) on 16 vCPUs, summing to 3.0 min.", "r²SCAN+rVV10 single point, 6 runs (cell with vacuum): from 11 s (30 atoms, 28 k-points) to 23 s (30 atoms, 21 k-points) on 16 vCPUs, summing to 88 s.", "r²SCAN+rVV10 single point, 6 runs: from 16 s (10 atoms, 112 k-points) to 23 s (20 atoms, 8 k-points, cell with vacuum) on 4 vCPUs (Intel Xeon), summing to 1.9 min.", "r²SCAN+rVV10 single point with band energies, 3 runs (30 atoms, cell with vacuum): from 19 s (28 k-points, bands at 21 k-points) to 36 s (21 k-points, bands at 21 k-points) on 16 vCPUs, summing to 77 s.", "r²SCAN+rVV10 single point with band energies, 2 runs (10 atoms, bands at 1 k-point): 12 s (70 k-points) and 16 s (72 k-points) on 4 vCPUs (Intel Xeon).", "HSE06 single point with band energies (10 atoms, 70 k-points, bands at 4 k-points): 23 s on 16 vCPUs (AMD EPYC).", "HSE06 single point, 3 runs (20 atoms, cell with vacuum): from 16 s to 60 s (both of those: 8 k-points) on 16 vCPUs, summing to 99 s.", "Together these used 3.4 vCPU-hours.", "These runs were for 3 cuts of its faces together."]}}